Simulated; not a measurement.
{"step": "SiH2OH* → SiH2* + OH*", "face": "Ru(10-11)", "about": "Part of a network of reactions for the thermal atomic layer deposition of Ru on itself. The slab was cut from the crystal at rev-vdW-DF2's lattice (a = 2.711, c = 4.276 Å), and is 6.5 Å thick, with its lowest 50% of atoms held. In rev-vdW-DF2 its surface energy is 10% above that of the lowest face that was tried, (0001). In rev-vdW-DF2's tests of this slab with Cl, CO and an adatom, a finer k-mesh than the energies' moved an energy of adsorption by up to 0.02 eV (1.0%), a wider cell (where the site was the same) by 0.008 eV (0.4%), and more held layers by 0.09 eV (4.8%), where the percentages are of those energies' mean size.", "method": "Plane-wave PAW DFT in our DFT code. rev-vdW-DF2 made the structures and vibrations, from starts that learned potentials proposed, and r²SCAN+rVV10, optB88-vdW and RPBE are single points on those structures. optB88-vdW is close kin to rev-vdW-DF2, so their agreement shows little, and RPBE has no dispersion, so it binds large fragments too weakly. A star marks what is adsorbed. Each fragment is alone in its cell on a clean face, where a film that grows is crowded and rough. Energies are electronic, with no zero-point energy unless they say so. The slab is Ru56, with its lowest 28 atoms held, in a cell of 0.93 nm² by 22.5 Å, with a dipole correction. Its k-mesh is 2×2 shifted for structures and 3×3 for energies, which are extrapolated from a Gaussian smearing of 0.2 eV. Each energy had a search for lower electronic states. rev-vdW-DF2's also tested for a magnet, and the other methods have spin only where it found one. Wavenumbers are with the slab held still, so by the reduced mass the stretch of a bond to one of its atoms is too low, by up to about half where that atom is much the lighter. Reactants and products are each at their lowest found, and apart, from runs that aren't among those timed here. Atoms count as bonded within 1.22 times the sum of their covalent radii plus 0.1 Å, and hollows of different stacking aren't told apart.", "search": "The learned potential PET-MAD began 18 scans and 40 guesses with the bonds half made, and refined the lowest, which it also tried at 24 other places. Another learned potential climbed from 32 copies of the lowest tops. A second search began from a low pose of SiH2OH* that DFT had relaxed, and DFT also tried pulling that apart. DFT tried 2 of the lowest paths, and a lower one may exist. Moves between sites and conformers are taken to be faster than the step. One calculator jumped between all these structures, which is the likely cause of any warning on its trajectory's energy.", "known_errors": ["Against 15 barriers of small molecules on Ru, Rh, Ir and NiAl, derived from measurements (three are those of functionals that match molecular beams, one of them RPBE), the mean absolute error was 0.41 eV (46% of the mean size) in rev-vdW-DF2, 0.50 (55%) in r²SCAN+rVV10, 0.35 (39%) in optB88-vdW and 0.16 (18%) in RPBE. On average rev-vdW-DF2 put the 7 from the gas 0.56 eV (77%) too low, the 5 splittings on the surface 0.29 eV (31%) too low and the 3 recombinations 0.28 eV (22%) too high. In rev-vdW-DF2, 29 differences between them of over 0.2 eV (0.87 on average) were 58% off, and 86% had the right sign. So rev-vdW-DF2 missed our pass mark (0.2 eV and 25%, with differences under 50% off and 85% right in sign). RPBE met it. Trends between faces are barely tested. No measured case had a halogen, a precursor or a large ligand, or was on Mo or a silicide.", "A random 162 steps were searched again on PET-MAD alone, about three times as hard and from another seed. In rev-vdW-DF2 its top was over 0.1 eV lower (about 14% of a typical barrier) in 24, and that much higher in 11. Only 10 of the lower ones were converged saddles that lead to the products, and those were at most 0.5 eV lower.", "As a test of the program alone, VASP made r²SCAN+rVV10 single points on the same structures for 1099 steps of smaller fragments without spin. Its barriers differed from our DFT code's by a mean 0.004 eV (0.6% of their mean size), and by at most 0.03."], "outcome": "On the lowest proposed path DFT found no saddle, and its start relaxed straight to the products. The top is no stationary point: DFT relaxed it with its reacting coordinates held where PET-MAD's path was highest, and with springs on any other bond within the adsorbate that was about to part.", "top_above_the_reactants_eV": {"r²SCAN+rVV10": 1.03, "optB88-vdW": 0.91, "RPBE": 1.14}, "reaction_energy_eV": {"rev-vdW-DF2": 0.39, "r²SCAN+rVV10": 0.39, "optB88-vdW": 0.4, "RPBE": 0.67, "range": "0.28 eV, 61% of their mean size (0.01 eV without RPBE)", "signs": "agree"}, "rates": {"about": "By transition-state theory, at kT/h over the highest in free energy of the top and the two sides, with no tunnelling, diffusion or count of equivalent paths. Where two fragments meet, a constant is per site, and is to be multiplied by both coverages. The adsorbate's atoms vibrate harmonically on a rigid slab, with imaginary modes and those under 50 cm⁻¹ raised to that, which understates the entropy of what is loosely bound.", "°C": [200, 300, 400], "forward": {"rev-vdW-DF2_zero_point_change_to_the_top_eV": 0.02, "rev-vdW-DF2_prefactor_over_the_top_at_300_°C_per_s": "8.7e+11", "log10_rate_constant_per_s": {"rev-vdW-DF2": [1.8, 3.5, 4.8], "r²SCAN+rVV10": [0.9, 2.8, 4.1], "optB88-vdW": [2.1, 3.8, 5.0], "RPBE": [-0.4, 1.8, 3.3], "range": [2.5, 2.0, 1.7], "range_without_RPBE": [1.2, 1.0, 0.9]}}, "backward": {"rev-vdW-DF2_zero_point_change_to_the_top_eV": 0.0, "rev-vdW-DF2_prefactor_over_the_top_at_300_°C_per_s": "4.7e+12", "log10_rate_constant_per_s": {"rev-vdW-DF2": [6.8, 7.8, 8.5], "r²SCAN+rVV10": [5.9, 7.1, 7.9], "optB88-vdW": [7.1, 8.1, 8.8], "RPBE": [7.6, 8.5, 9.1], "range": [1.7, 1.4, 1.2], "range_without_RPBE": [1.2, 1.0, 0.9]}}}, "in_rev-vdW-DF2": {"apart": {"SiH2OH*": "Si to 3 Ru; H to 1 Ru (×2)", "OH*": "O to 3 Ru", "SiH2*": "Si to 3 Ru; H to 1 Ru"}, "along_the_path": {"top": {"eV_against_the_top_on_the_structures_mesh": 0.0, "parting_O1–Si3_Å": 2.97, "bonded": "O to 2 Ru; Si to 4 Ru; H to 1 Ru"}, "after": {"eV_against_the_top_on_the_structures_mesh": -0.06, "parting_O1–Si3_Å": 2.66, "bonded": "O to 2 Ru; Si to 3 Ru; H to 1 Ru"}}, "at_the_top": {"bonds_to_the_slab_Å": {"O1–Ru(s)": [2.07, 2.15], "Si3–Ru(s)": [2.29, 2.31, 2.87, 2.99], "H4–Ru(s)": [1.71]}, "own_bonds_Å": {"O1–H2": 0.98, "Si3–H4": 1.77, "Si3–H5": 1.49}, "bader_charge_e": -0.11, "bader_charges_e": {"O1": -1.03, "H2": 0.54, "Si3": 1.35, "H4": -0.36, "H5": -0.61}, "work_function_eV": {"clean": 5.2, "with_it": 4.86}, "d_band_centre_of_the_bonded_atoms_when_clean_eV": -1.38, "largest_move_of_a_slab_atom_Å": 0.18, "wavenumbers_cm-1": "111i 142 234 243 271 376 416 465 565 651 710 867 1665 2135 3547", "structure_Å": "O1 0.00 0.00 1.59; H2 0.05 -0.92 1.93; Si3 2.08 2.12 1.67; H4 3.74 1.51 1.78; H5 1.86 2.09 3.14; Ru(s) 1.21 0.11 -0.18; Ru(s) -1.45 0.10 0.12; Ru(s) 1.19 2.85 -0.31; Ru(s) 3.44 4.21 0.01; Ru(s) 3.60 1.42 0.08"}}, "run_times": ["a search for a fragment's poses with the learned potential PET-MAD (61 atoms): 120 s on 16 vCPUs (AMD EPYC).", "a search for a step's saddles with the learned potential PET-MAD, 2 runs (61 atoms): 723 to 1,449 s each on 16 vCPUs (AMD EPYC, Intel Xeon).", "rev-vdW-DF2 search for a saddle and its ends in our DFT code, with the learned potential PET-MAD choosing the steps, 4 runs (61 atoms): 387 to 1,433 s each on 16 vCPUs (AMD EPYC, Intel Xeon).", "rev-vdW-DF2 relaxation of a slab in our DFT code (56 atoms): 27 s on 16 vCPUs (AMD EPYC).", "rev-vdW-DF2 single point on a slab in our DFT code, with a search for lower electronic states, 3 runs (56 to 61 atoms): 19 to 381 s each on 16 vCPUs (AMD EPYC, Intel Xeon).", "r²SCAN+rVV10 single point on a slab in our DFT code, with a search for lower electronic states, 2 runs (56 to 61 atoms): 112 to 134 s each on 16 vCPUs (AMD EPYC).", "optB88-vdW single point on a slab in our DFT code, with a search for lower electronic states, 2 runs (56 to 61 atoms): 45 to 81 s each on 16 vCPUs (AMD EPYC, Intel Xeon).", "RPBE single point on a slab in our DFT code, with a search for lower electronic states, 2 runs (56 to 61 atoms): 27 to 65 s each on 16 vCPUs (AMD EPYC, Intel Xeon).", "searches for saddles and their ends with a learned potential, and not DFT (61 atoms): 23 s on one shared H100.", "rev-vdW-DF2 relaxation of a held top in our DFT code, with the learned potential PET-MAD choosing the steps (61 atoms): 188 s on 16 vCPUs (Intel Xeon).", "rev-vdW-DF2 force constants of an adsorbate by finite differences in our DFT code (61 atoms): 305 s on 16 vCPUs (AMD EPYC)."]}